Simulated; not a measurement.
{"formula": "NiTa2O6", "space_group": "P4_2/mnm", "property": "sound speeds, the Debye temperature, and rough estimates of the thermal conductivity", "method": {"name": "Christoffel's equation for sound, starting from the crystal as relaxed in rev-vdW-DF2", "program": "VASP 6.6.1", "run_in": "rev-vdW-DF2", "by_quantity": ["Debye temperature, longitudinal speed of sound, transverse speed of sound: rev-vdW-DF2, from the elastic constants"], "in_general": "The elastic constants, from strained cells in the ground state's own method, give the speeds and the Debye temperature. Cahill's model gives the conductivity of a glass, and Slack's formula a rough one for the crystal, with no scattering calculated and the anharmonicity guessed from Poisson's ratio. In our test on 51 measured crystals, with r²SCAN's elastic constants, Slack's was typically off by a factor of 2.6, either way. The ground state's own program gives the stresses. Our own scripts fit the elastic constants to them, and apply the published formulas."}, "structure": {"cell": {"a": 4.748, "c": 9.088}, "sites": [["Ni", "2a", 0, 0, 0], ["Ta", "4e", 0, 0, 0.331], ["O", "4f", 0.3082, 0.3082, 0], ["O", "8j", 0.2973, 0.2973, 0.327]], "relaxed_in": "rev-vdW-DF2", "starting_structure": "a measured one from the Crystallography Open Database"}, "values": {"longitudinal_sound_speed_of_a_polycrystal_in_km/s": 6.08, "shear_sound_speed_of_a_polycrystal_in_km/s": 3.19, "Debye_mean_of_the_sound_speeds_in_km/s": 3.49, "highest_sound_speed_in_any_direction_in_km/s": 6.79, "lowest_sound_speed_in_any_direction_in_km/s": 2.14, "acoustic_impedance_of_a_polycrystal_in_MRayl": 50.9, "Debye_temperature_from_the_elastic_constants_in_K": 462, "least_lattice_thermal_conductivity_at_300_K_by_Cahill's_model_in_W/(m_K)": 1.16, "lattice_thermal_conductivity_at_300_K_by_Slack's_formula_in_W/(m_K)": 5.7}, "notes_on_the_results": {"notes": ["Sound, from the elastic constants by VASP's rev-vdW-DF2: in a polycrystal 6.08 km/s lengthwise and 3.19 in shear, from a bulk modulus of 195 GPa, a shear modulus of 85.4 GPa and a density of 8.37 g/cm³. Its acoustic impedance is 50.9 MRayl.", "The three waves' speeds in km/s are 5.38, 4.65 and 3.17 along a; 6.62, 3.17 and 3.17 along c. Over all directions they range from 2.14 to 6.79.", "Debye temperature: 462 K, from a mean speed of 3.49 km/s, which is over the single crystal's directions and weights the slowest waves most.", "Cahill's model gives 1.16 W/(m K) at 300 K for the conductivity that its lattice would have as a glass, which is roughly the least that it could have.", "Slack's formula gives 5.7 W/(m K) at 300 K, for 18 atoms in the primitive cell and a Grüneisen parameter of 1.83, which is only guessed from Poisson's ratio, 0.31. No scattering of phonons was calculated."]}, "run_times": {"this_calculation": ["The learned potential PET-OMat, finite-difference Hessian to precondition DFT's relaxation, 7 runs (36 atoms): 9 to 13 s each on 4 vCPUs (Intel Xeon), summing to 76 s.", "VASP, rev-vdW-DF2 relaxation in a fixed cell for the elastic constants, 7 runs (36 atoms, 54 k-points, spin-polarised): from 22 min (3 steps) to 61 min (5 steps) on 32 vCPUs, summing to 4.7 h.", "Together these used 152 vCPU-hours."]}}